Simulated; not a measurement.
{"formula": "CaZr4Ru5", "space_group": "P4/mmm", "property": "Bader charges", "method": {"name": "r²SCAN, with Bader's analysis of the density", "program": "our DFT code", "known_error": "In our tests on over 100 crystals, our DFT code's and VASP's mean charges of an element differed by 0.01 e in the median, and by about 0.3 e at most, in perchlorates, where our DFT code's match a calculation with all the electrons."}, "notes": ["Sites are numbered by element in the order of the structure's list, and are given only where an element's atoms differ by 0.05 e or more.", "A Bader charge is not an oxidation state: in a salt it's usually smaller, and in an alloy it also counts how the atoms share the space.", "Our own script averages the atoms' charges, and gives any maximum of the density on a bond between two like atoms of a non-metal or metalloid to those atoms.", "Electrons between the atoms, as in an electride, count as an atom's unless the density has a maximum there."], "structure": {"cell": {"a": 3.272, "c": 16.666}, "sites": [["Ca", "1a", 0, 0, 0], ["Zr", "2g", 0, 0, 0.204], ["Zr", "2g", 0, 0, 0.4016], ["Ru", "1d", 0.5, 0.5, 0.5], ["Ru", "2h", 0.5, 0.5, 0.1206], ["Ru", "2h", 0.5, 0.5, 0.3083]], "relaxed_in": "r²SCAN", "starting_structure": "a calculated one from the Alexandria database"}, "values": {"mean_charges_e": {"Ca": 1.23, "Zr": 1.55, "Ru": -1.49}, "charges_of_unlike_sites_e": {"Ru1": -1.49, "Ru2": -1.52, "Ru3": -1.45}, "mean_basin_volumes_Å3": {"Ca": 13.0, "Zr": 13.0, "Ru": 22.7}}, "ground_state": {"method": "r²SCAN", "program": "our DFT code", "energy_above_hull_meV_per_atom": 31, "magnetic_order": "none"}, "run_times": {"this_property": ["Our DFT code, r²SCAN single point with Bader charges (10 atoms, 484 k-points): 27 s on 4 vCPUs (AMD EPYC)."]}}